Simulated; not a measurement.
{"formula": "Sr2CuO3", "space_group": "Immm", "property": "core-level binding energy in X-ray photoemission", "of": {"line": "Sr 3d5/2"}, "method": {"name": "HSE06 without the valence electrons' spin–orbit coupling, with a core electron taken out of one atom in a supercell of 72 atoms, and the valence electrons relaxed (ΔSCF)", "program": "dft", "known_error": "In our tests without moments, this calculation in HSE06 put 15 measured lines of elements past Ti too low by 0.4 to 2.8 eV, so only differences between one element's crystals should be set against measurements."}, "notes": ["The spins were started in the crystal's antiferromagnetic order.", "Counted from the valence band's top, an energy tells as much of that top as of the atom's charge, and a spectrum that is counted from the Fermi level would lie higher.", "The energies are the calculation's own, with no measured line to set their scale. In the supercell, the DFT code's search for a lower state of the electrons was off. Satellites, vibrations and surfaces are left out.", "The remaining notes are on the crystal's structure and ground state.", "r²SCAN can choose the wrong magnetic order, or give one to a crystal that really has none."], "caution": "The crystal's structure or ground state is in some doubt; see the notes after the results.", "structure": {"cell": {"a": 3.51, "b": 3.915, "c": 12.64}, "sites": [["Sr", "4i", 0, 0, 0.3528], ["Cu", "2a", 0, 0, 0], ["O", "2d", 0.5, 0, 0.5], ["O", "4i", 0, 0, 0.1544]], "relaxed_in": "r²SCAN", "starting_structure": "a measured one from the Crystallography Open Database"}, "values": {"binding_energy_from_the_valence_band_top_eV": 129.81, "counted_from": "the valence band's top"}, "ground_state": {"method": "r²SCAN", "program": "dft", "energy_above_hull_meV_per_atom": 0, "magnetic_order": "antiferromagnetic"}, "notes_on_the_results": {"notes": ["The same calculation in plain r²SCAN gives 132.25 eV. Part of that difference is the core's own, and alike in all of the element's crystals.", "The hole leaves the supercell charged. The DFT code adds 0.34 eV for its periodic images, with the electrons' permittivity of 3.9 to 10.6 that it gives in PBEsol+U.", "The remaining notes are on the crystal's structure and ground state.", "Without a U, the gap in r²SCAN of a compound with moments on an open d shell can be several times too narrow."]}, "run_times": {"this_property": ["HSE06 single point (12 atoms, 48 k-points, spin-polarised): 30 s on 16 vCPUs (AMD EPYC).", "PBEsol+U DFPT permittivity and Born charges with their ground state (12 atoms, 200 k-points, 800-point k-mesh for the field's response in a reduced basis, 1,120-point k-mesh for the sum of the electric susceptibility, spin-polarised): 6.5 min on 16 vCPUs (AMD EPYC).", "pydefect, image-charge correction: 1 s on 4 vCPUs (AMD EPYC).", "HSE06 ΔSCF core-level binding energy from a ground state and a core-hole run (72 atoms, 8 k-points, spin-polarised): 74 min on 32 vCPUs (AMD EPYC).", "r²SCAN single point (12 atoms, 48 k-points, spin-polarised): 9 s on 4 vCPUs (AMD EPYC).", "r²SCAN ΔSCF core-level binding energy from a ground state and a core-hole run (72 atoms, 8 k-points, spin-polarised): 3.8 min on 16 vCPUs (AMD EPYC).", "Together these used 42 vCPU-hours."]}}